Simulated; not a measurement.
{"material": "amorphous Ga₀.₇Hf₀.₃O₁.₂N₀.₃ on GaN", "family": "amorphous insulators on GaN and silicon carbide", "design": {"channel": "GaN", "host": "Ga", "guest": "Hf", "share": 0.3, "nitrogen": 0.2}, "what": "one periodic stack of amorphous Ga₀.₇Hf₀.₃O₁.₂N₀.₃ and GaN(0001), with two interfaces", "formula": "Ga155Hf15H18N137O66", "method": "Quenched from the melt with the learned potential PET-MAD, and partly relaxed in r²SCAN with the channel's inner planes held. The barriers use this stack's line-up, HSE06 edges for the channel, and dielectric-dependent PBE0 edges for the vibrating glass. The channel is two mirrored halves, whose backs are capped with hydrogen and face each other across a gap.", "check_against_measurements": {"summary": "Barriers for holes were compared with 18 photoemission values from three groups, mostly of simple oxides on GaN. A change of insulator within one group's values was 0.63 eV off, against 1.03 eV for predicting no change, but among the metal oxides alone it was hardly better than predicting no change. Barriers for electrons failed the same check (1.6 eV off, no better than no change), and oxynitrides, the interface's own dipole and the other properties are unchecked.", "properties": {"barrier for holes": {"bar": "missed, with an error in a change of 0.63 eV, where 0.5 was allowed and predicting no change gives 1.03", "least_change_taken_as_resolved": "0.65 eV"}}, "failed": {"barrier for electrons": "an error in a change of 1.63 eV, against a bar of 0.50 and 1.60 for predicting no change"}}, "known_limit": "Against 12 measured cases on GaN and SiC, ten of this method's conduction edges were within about 0.8 eV, as often high as low. MgO's was about 3 eV too low, and that of an oxide of Al and Ti 1.5 eV too high. So a change in the barrier for electrons between insulators was no better than predicting none.", "caveats": ["By our own rule, a cell is partly crystallised if its cations' strongest Bragg peak is over half a perfect crystal's. Glassy ones have 0.15 to 0.4 of it, and some lie between.", "The hybrid's gaps of these glasses can miss those of real films by about 2 eV either way. Silica's is 9.9 eV against a measured 8.9 (Afanas'ev and Stesmans, 2000), and MgO's barriers on GaN are 2.3 eV for holes and 0.1 for electrons, against a measured 1.2 and 2.8 (Supardan and colleagues, 2019)."], "against_photoemission": "This very pair wasn't compared. In the check's Ga₂O₃ on GaN, the insulator's conduction edge over the channel's valence edge is 0.38 eV below one group's measured value, and the barrier for holes is within 0.1 eV of one group's measured value. Nitrogen moves the valence edge, and this design may miss by another amount.", "quench_ps": 13.8, "partly_crystallised": false, "strongest_bragg_peak_of_the_cations": 0.165, "barriers_ev": {"electrons": 0.621, "holes": 0.536}, "r2scan_gap_at_one_k_point_ev": 1.781, "largest_force_left_ev_angstrom": 0.089, "structure_from_learned_potential": {"lattice_angstrom": [[9.567, 5.524, 0.0], [-9.567, 5.524, 0.0], [0.0, 0.0, 47.827]], "sites_fractional": [["Ga", 0.9918, 0.4939, 0.5874], ["Ga", 0.165, 0.8312, 0.5848], ["Ga", 0.9978, 0.9982, 0.585], ["Ga", 0.1622, 0.3322, 0.5831], ["Ga", 0.3323, 0.6655, 0.588], ["Ga", 0.3286, 0.1651, 0.5883], ["Ga", 0.4938, 0.4938, 0.5886], ["Ga", 0.6609, 0.8276, 0.5841], ["Ga", 0.4945, 0.0003, 0.5872], ["Ga", 0.6619, 0.3317, 0.588], ["Ga", 0.8285, 0.6638, 0.5884], ["Ga", 0.8266, 0.1602, 0.5839], ["N", 0.1622, 0.6599, 0.5746], ["N", 0.3297, 0.9996, 0.5728], ["N", 0.1634, 0.1643, 0.5726], ["N", 0.3303, 0.5011, 0.5729], ["N", 0.4953, 0.8339, 0.5734], ["N", 0.4974, 0.3311, 0.5736], ["N", 0.662, 0.6604, 0.5735], ["N", 0.8292, 0.9949, 0.5721], ["N", 0.6612, 0.165, 0.5738], ["N", 0.8282, 0.4967, 0.574], ["N", 0.9965, 0.8298, 0.5731], ["N", 0.9928, 0.3303, 0.5724], ["Ga", 0.1664, 0.6651, 0.5328], ["Ga", 0.3332, 0.0008, 0.5323], ["Ga", 0.1672, 0.166, 0.532], ["Ga", 0.3344, 0.5013, 0.5323], ["Ga", 0.4988, 0.8336, 0.5324], ["Ga", 0.4998, 0.3334, 0.533], ["Ga", 0.6661, 0.6647, 0.5327], ["Ga", 0.8331, 0.9992, 0.5315], ["Ga", 0.6651, 0.1668, 0.5325], ["Ga", 0.8323, 0.4994, 0.5329], ["Ga", 0.9991, 0.8323, 0.5323], ["Ga", 0.9992, 0.3337, 0.5318], ["N", 0.0, 0.5, 0.519], ["N", 0.1667, 0.8333, 0.519], ["N", 0.0, 0.0, 0.519], ["N", 0.1667, 0.3333, 0.519], ["N", 0.3333, 0.6667, 0.519], ["N", 0.3333, 0.1667, 0.519], ["N", 0.5, 0.5, 0.519], ["N", 0.6667, 0.8333, 0.519], ["N", 0.5, 0.0, 0.519], ["N", 0.6667, 0.3333, 0.519], ["N", 0.8333, 0.6667, 0.519], ["N", 0.8333, 0.1667, 0.519], ["Ga", 0.0, 0.5, 0.478], ["Ga", 0.1667, 0.8333, 0.478], ["Ga", 0.0, 0.0, 0.478], ["Ga", 0.1667, 0.3333, 0.478], ["Ga", 0.3333, 0.6667, 0.478], ["Ga", 0.3333, 0.1667, 0.478], ["Ga", 0.5, 0.5, 0.478], ["Ga", 0.6667, 0.8333, 0.478], ["Ga", 0.5, 0.0, 0.478], ["Ga", 0.6667, 0.3333, 0.478], ["Ga", 0.8333, 0.6667, 0.478], ["Ga", 0.8333, 0.1667, 0.478], ["N", 0.1667, 0.6667, 0.4647], ["N", 0.3333, 1.0, 0.4647], ["N", 0.1667, 0.1667, 0.4647], ["N", 0.3333, 0.5, 0.4647], ["N", 0.5, 0.8333, 0.4647], ["N", 0.5, 0.3333, 0.4647], ["N", 0.6667, 0.6667, 0.4647], ["N", 0.8333, 1.0, 0.4647], ["N", 0.6667, 0.1667, 0.4647], ["N", 0.8333, 0.5, 0.4647], ["N", 0.0, 0.8333, 0.4647], ["N", 1.0, 0.3333, 0.4647], ["Ga", 0.1667, 0.6667, 0.4237], ["Ga", 0.3333, 1.0, 0.4237], ["Ga", 0.1667, 0.1667, 0.4237], ["Ga", 0.3333, 0.5, 0.4237], ["Ga", 0.5, 0.8333, 0.4237], ["Ga", 0.5, 0.3333, 0.4237], ["Ga", 0.6667, 0.6667, 0.4237], ["Ga", 0.8333, 1.0, 0.4237], ["Ga", 0.6667, 0.1667, 0.4237], ["Ga", 0.8333, 0.5, 0.4237], ["Ga", 0.0, 0.8333, 0.4237], ["Ga", 1.0, 0.3333, 0.4237], ["N", 0.0, 0.5, 0.4104], ["N", 0.1667, 0.8333, 0.4104], ["N", 0.0, 0.0, 0.4104], ["N", 0.1667, 0.3333, 0.4104], ["N", 0.3333, 0.6667, 0.4104], ["N", 0.3333, 0.1667, 0.4104], ["N", 0.5, 0.5, 0.4104], ["N", 0.6667, 0.8333, 0.4104], ["N", 0.5, 0.0, 0.4104], ["N", 0.6667, 0.3333, 0.4104], ["N", 0.8333, 0.6667, 0.4104], ["N", 0.8333, 0.1667, 0.4104], ["Ga", 0.0, 0.5, 0.3694], ["Ga", 0.1667, 0.8333, 0.3694], ["Ga", 0.0, 0.0, 0.3694], ["Ga", 0.1667, 0.3333, 0.3694], ["Ga", 0.3333, 0.6667, 0.3694], ["Ga", 0.3333, 0.1667, 0.3694], ["Ga", 0.5, 0.5, 0.3694], ["Ga", 0.6667, 0.8333, 0.3694], ["Ga", 0.5, 0.0, 0.3694], ["Ga", 0.6667, 0.3333, 0.3694], ["Ga", 0.8333, 0.6667, 0.3694], ["Ga", 0.8333, 0.1667, 0.3694], ["N", 0.1667, 0.6667, 0.356], ["N", 0.3333, 1.0, 0.356], ["N", 0.1667, 0.1667, 0.356], ["N", 0.3333, 0.5, 0.356], ["N", 0.5, 0.8333, 0.356], ["N", 0.5, 0.3333, 0.356], ["N", 0.6667, 0.6667, 0.356], ["N", 0.8333, 1.0, 0.356], ["N", 0.6667, 0.1667, 0.356], ["N", 0.8333, 0.5, 0.356], ["N", 0.0, 0.8333, 0.356], ["N", 1.0, 0.3333, 0.356], ["H", 0.3333, 1.0, 0.3347], ["H", 0.1667, 0.1667, 0.3347], ["H", 0.3333, 0.5, 0.3347], ["H", 0.5, 0.8333, 0.3347], ["H", 0.6667, 0.6667, 0.3347], ["H", 0.6667, 0.1667, 0.3347], ["H", 0.8333, 0.5, 0.3347], ["H", 0.0, 0.8333, 0.3347], ["H", 1.0, 0.3333, 0.3347], ["Ga", 0.0019, 0.4988, 0.0026], ["Ga", 0.1661, 0.8323, 0.0015], ["Ga", 0.0043, 0.0047, 0.9986], ["Ga", 0.1749, 0.3386, 0.9999], ["Ga", 0.3374, 0.6779, 0.9972], ["Ga", 0.3351, 0.1661, 0.0031], ["Ga", 0.5023, 0.5023, 0.0029], ["Ga", 0.6713, 0.835, 0.999], ["Ga", 0.5118, 0.0073, 0.0003], ["Ga", 0.6737, 0.3366, 0.998], ["Ga", 0.8312, 0.6691, 0.998], ["Ga", 0.837, 0.1711, 0.0002], ["N", 0.1699, 0.6686, 0.0135], ["N", 0.3369, 0.9985, 0.0132], ["N", 0.1686, 0.1692, 0.0139], ["N", 0.3352, 0.5077, 0.013], ["N", 0.5067, 0.8381, 0.0132], ["N", 0.5052, 0.3344, 0.0132], ["N", 0.6691, 0.6689, 0.0139], ["N", 0.8368, 0.0024, 0.012], ["N", 0.6744, 0.1743, 0.0141], ["N", 0.8344, 0.5037, 0.0133], ["N", 0.0005, 0.8373, 0.0129], ["N", 0.0071, 0.3344, 0.014], ["Ga", 0.1681, 0.667, 0.0544], ["Ga", 0.3342, 0.9991, 0.0545], ["Ga", 0.1659, 0.1668, 0.0546], ["Ga", 0.3328, 0.5015, 0.054], ["Ga", 0.5009, 0.8334, 0.0538], ["Ga", 0.5019, 0.3338, 0.0544], ["Ga", 0.668, 0.6678, 0.0544], ["Ga", 0.8336, 1.0, 0.0536], ["Ga", 0.6678, 0.1681, 0.0544], ["Ga", 0.8325, 0.5005, 0.0539], ["Ga", 0.9993, 0.8337, 0.0539], ["Ga", 0.0011, 0.333, 0.0546], ["N", 0.0, 0.5, 0.0677], ["N", 0.1667, 0.8333, 0.0677], ["N", 0.0, 0.0, 0.0677], ["N", 0.1667, 0.3333, 0.0677], ["N", 0.3333, 0.6667, 0.0677], ["N", 0.3333, 0.1667, 0.0677], ["N", 0.5, 0.5, 0.0677], ["N", 0.6667, 0.8333, 0.0677], ["N", 0.5, 0.0, 0.0677], ["N", 0.6667, 0.3333, 0.0677], ["N", 0.8333, 0.6667, 0.0677], ["N", 0.8333, 0.1667, 0.0677], ["Ga", 0.0, 0.5, 0.1086], ["Ga", 0.1667, 0.8333, 0.1086], ["Ga", 0.0, 0.0, 0.1086], ["Ga", 0.1667, 0.3333, 0.1086], ["Ga", 0.3333, 0.6667, 0.1086], ["Ga", 0.3333, 0.1667, 0.1086], ["Ga", 0.5, 0.5, 0.1086], ["Ga", 0.6667, 0.8333, 0.1086], ["Ga", 0.5, 0.0, 0.1086], ["Ga", 0.6667, 0.3333, 0.1086], ["Ga", 0.8333, 0.6667, 0.1086], ["Ga", 0.8333, 0.1667, 0.1086], ["N", 0.1667, 0.6667, 0.122], ["N", 0.3333, 1.0, 0.122], ["N", 0.1667, 0.1667, 0.122], ["N", 0.3333, 0.5, 0.122], ["N", 0.5, 0.8333, 0.122], ["N", 0.5, 0.3333, 0.122], ["N", 0.6667, 0.6667, 0.122], ["N", 0.8333, 1.0, 0.122], ["N", 0.6667, 0.1667, 0.122], ["N", 0.8333, 0.5, 0.122], ["N", 0.0, 0.8333, 0.122], ["N", 1.0, 0.3333, 0.122], ["Ga", 0.1667, 0.6667, 0.1629], ["Ga", 0.3333, 1.0, 0.1629], ["Ga", 0.1667, 0.1667, 0.1629], ["Ga", 0.3333, 0.5, 0.1629], ["Ga", 0.5, 0.8333, 0.1629], ["Ga", 0.5, 0.3333, 0.1629], ["Ga", 0.6667, 0.6667, 0.1629], ["Ga", 0.8333, 1.0, 0.1629], ["Ga", 0.6667, 0.1667, 0.1629], ["Ga", 0.8333, 0.5, 0.1629], ["Ga", 0.0, 0.8333, 0.1629], ["Ga", 1.0, 0.3333, 0.1629], ["N", 0.0, 0.5, 0.1763], ["N", 0.1667, 0.8333, 0.1763], ["N", 0.0, 0.0, 0.1763], ["N", 0.1667, 0.3333, 0.1763], ["N", 0.3333, 0.6667, 0.1763], ["N", 0.3333, 0.1667, 0.1763], ["N", 0.5, 0.5, 0.1763], ["N", 0.6667, 0.8333, 0.1763], ["N", 0.5, 0.0, 0.1763], ["N", 0.6667, 0.3333, 0.1763], ["N", 0.8333, 0.6667, 0.1763], ["N", 0.8333, 0.1667, 0.1763], ["Ga", 0.0, 0.5, 0.2172], ["Ga", 0.1667, 0.8333, 0.2172], ["Ga", 0.0, 0.0, 0.2172], ["Ga", 0.1667, 0.3333, 0.2172], ["Ga", 0.3333, 0.6667, 0.2172], ["Ga", 0.3333, 0.1667, 0.2172], ["Ga", 0.5, 0.5, 0.2172], ["Ga", 0.6667, 0.8333, 0.2172], ["Ga", 0.5, 0.0, 0.2172], ["Ga", 0.6667, 0.3333, 0.2172], ["Ga", 0.8333, 0.6667, 0.2172], ["Ga", 0.8333, 0.1667, 0.2172], ["N", 0.1667, 0.6667, 0.2306], ["N", 0.3333, 1.0, 0.2306], ["N", 0.1667, 0.1667, 0.2306], ["N", 0.3333, 0.5, 0.2306], ["N", 0.5, 0.8333, 0.2306], ["N", 0.5, 0.3333, 0.2306], ["N", 0.6667, 0.6667, 0.2306], ["N", 0.8333, 1.0, 0.2306], ["N", 0.6667, 0.1667, 0.2306], ["N", 0.8333, 0.5, 0.2306], ["N", 0.0, 0.8333, 0.2306], ["N", 1.0, 0.3333, 0.2306], ["H", 0.3333, 1.0, 0.2519], ["H", 0.1667, 0.1667, 0.2519], ["H", 0.3333, 0.5, 0.2519], ["H", 0.5, 0.8333, 0.2519], ["H", 0.6667, 0.6667, 0.2519], ["H", 0.6667, 0.1667, 0.2519], ["H", 0.8333, 0.5, 0.2519], ["H", 0.0, 0.8333, 0.2519], ["H", 1.0, 0.3333, 0.2519], ["Ga", 0.681, 0.4215, 0.8179], ["Hf", 0.135, 0.5281, 0.7477], ["Ga", 0.7435, 0.794, 0.7532], ["O", 0.4974, 0.2643, 0.8107], ["N", 0.6075, 0.7876, 0.7308], ["O", 0.0606, 0.8873, 0.6749], ["O", 0.176, 0.0007, 0.832], ["O", 0.3334, 0.9738, 0.7857], ["O", 0.575, 0.9557, 0.6741], ["O", 0.1423, 0.1225, 0.7816], ["N", 0.0677, 0.3581, 0.8375], ["N", 0.4633, 0.4941, 0.6271], ["N", 0.4709, 0.9755, 0.7325], ["Ga", 0.0095, 0.0021, 0.8916], ["Ga", 0.9063, 0.6472, 0.768], ["Ga", 0.4406, 0.8853, 0.9399], ["Ga", 0.3959, 0.9657, 0.8881], ["O", 0.759, 0.1157, 0.8645], ["O", 0.3734, 0.2021, 0.7426], ["O", 0.0104, 0.8534, 0.9127], ["Hf", 0.2267, 0.7122, 0.8545], ["O", 0.9569, 0.4488, 0.6267], ["Ga", 0.317, 0.8048, 0.799], ["Hf", 0.8734, 0.3473, 0.9333], ["Ga", 0.4931, 0.6583, 0.9493], ["O", 0.4853, 0.4966, 0.9639], ["O", 0.6745, 0.804, 0.9604], ["O", 0.4704, 0.0107, 0.6265], ["Ga", 0.6656, 0.2226, 0.8696], ["O", 0.8434, 0.5049, 0.795], ["O", 0.3621, 0.7028, 0.6276], ["O", 0.0274, 0.0307, 0.9586], ["O", 0.3341, 0.7044, 0.7711], ["O", 0.0254, 0.0885, 0.7193], ["Ga", 0.4782, 0.7043, 0.8867], ["Ga", 0.5178, 0.6689, 0.6411], ["Hf", 0.1141, 0.2895, 0.7939], ["O", 0.141, 0.3236, 0.6219], ["O", 0.458, 0.3097, 0.9185], ["O", 0.6591, 0.3249, 0.6284], ["O", 0.3364, 0.3934, 0.7942], ["Ga", 0.4491, 0.8012, 0.7412], ["N", 0.3613, 0.7077, 0.9577], ["O", 0.8725, 0.1999, 0.9622], ["O", 0.813, 0.9383, 0.6745], ["O", 0.8322, 0.1423, 0.6228], ["Ga", 0.3935, 0.564, 0.7004], ["O", 0.686, 0.3223, 0.9591], ["O", 0.6997, 0.4865, 0.6838], ["O", 0.9863, 0.6087, 0.6769], ["O", 0.0294, 0.4033, 0.718], ["Ga", 0.367, 0.2324, 0.8847], ["Hf", 0.0542, 0.9838, 0.7526], ["O", 0.9729, 0.0373, 0.8572], ["N", 0.8369, 0.6739, 0.9586], ["O", 0.768, 0.3433, 0.8402], ["N", 0.3307, 0.183, 0.6273], ["O", 0.251, 0.4496, 0.6769], ["O", 0.144, 0.8176, 0.9618], ["N", 0.5609, 0.6721, 0.6795], ["O", 0.0344, 0.4126, 0.7831], ["O", 0.2895, 0.8474, 0.6792], ["Ga", 0.6991, 0.9578, 0.8866], ["O", 0.1688, 0.8298, 0.624], ["O", 0.7324, 0.6173, 0.7541], ["N", 0.3841, 0.8849, 0.8347], ["O", 0.945, 0.1187, 0.8102], ["O", 0.8703, 0.9355, 0.7726], ["Hf", 0.9739, 0.475, 0.8224], ["Ga", 0.7178, 0.6826, 0.8538], ["Ga", 0.2232, 0.4141, 0.8616], ["Hf", 0.1064, 0.7624, 0.701], ["O", 0.6411, 0.7939, 0.8643], ["O", 0.0352, 0.6407, 0.7412], ["Ga", 0.4112, 0.2651, 0.7049], ["Hf", 0.2953, 0.3299, 0.6453], ["Hf", 0.9932, 0.9532, 0.815], ["O", 0.9894, 0.2771, 0.9148], ["O", 0.8675, 0.7803, 0.8314], ["N", 0.3774, 0.0157, 0.9253], ["N", 0.3041, 0.5956, 0.8719], ["O", 0.8721, 0.7957, 0.7181], ["N", 0.4634, 0.1381, 0.8674], ["O", 0.5528, 0.0359, 0.9629], ["O", 0.4815, 0.1705, 0.6824], ["O", 0.6613, 0.8301, 0.6232], ["O", 0.177, 0.9308, 0.7296], ["Ga", 0.542, 0.1899, 0.9363], ["N", 0.61, 0.5233, 0.8336], ["O", 0.5658, 0.6536, 0.9147], ["Ga", 0.3659, 0.3651, 0.7561], ["Hf", 0.8235, 0.5039, 0.6506], ["N", 0.8529, 0.6654, 0.6276], ["Ga", 0.3281, 0.8404, 0.6415], ["Ga", 0.9801, 0.3043, 0.6386], ["O", 0.2006, 0.8193, 0.8848], ["Ga", 0.6389, 0.8592, 0.6931], ["N", 0.4642, 0.4532, 0.7219], ["Ga", 0.0171, 0.1862, 0.9444], ["Ga", 0.4304, 0.3868, 0.8269], ["Ga", 0.4844, 0.1794, 0.6416], ["Ga", 0.9285, 0.1719, 0.8465], ["O", 0.3261, 0.1618, 0.9641], ["O", 0.9598, 0.5561, 0.9156], ["O", 0.9913, 0.4942, 0.9643], ["O", 0.1928, 0.325, 0.9597], ["Ga", 0.354, 0.025, 0.7492], ["O", 0.9773, 0.9764, 0.6244], ["O", 0.2578, 0.2305, 0.6848], ["Hf", 0.1062, 0.2905, 0.7024], ["N", 0.5118, 0.8858, 0.901], ["Hf", 0.1896, 0.9904, 0.9384], ["Hf", 0.3699, 0.0632, 0.8259], ["Hf", 0.7803, 0.7588, 0.9276], ["Ga", 0.9759, 0.6827, 0.8883], ["Ga", 0.3588, 0.3303, 0.9474], ["O", 0.9803, 0.2234, 0.671], ["O", 0.8003, 0.6731, 0.8882], ["Ga", 0.9571, 0.9473, 0.6935], ["O", 0.305, 0.6427, 0.7202], ["N", 0.3059, 0.3071, 0.8569], ["Ga", 0.9849, 0.6473, 0.9498], ["O", 0.0201, 0.8271, 0.7808], ["O", 0.8391, 0.9601, 0.9097], ["O", 0.6963, 0.2503, 0.9082], ["O", 0.1508, 0.6516, 0.8134], ["O", 0.186, 0.1224, 0.9063], ["Ga", 0.0115, 0.8333, 0.6379], ["Hf", 0.6681, 0.6026, 0.7088], ["Ga", 0.4672, 0.0005, 0.6946], ["O", 0.1908, 0.3543, 0.7495], ["O", 0.0049, 0.5974, 0.8571], ["Ga", 0.8187, 0.9824, 0.6376]]}, "structure_after_r2scan": {"lattice_angstrom": [[9.567, 5.524, 0.0], [-9.567, 5.524, 0.0], [0.0, 0.0, 47.827]], "sites_fractional": [["Ga", 0.9936, 0.4941, 0.5877], ["Ga", 0.1659, 0.8326, 0.5847], ["Ga", 0.9989, 0.9988, 0.5858], ["Ga", 0.1639, 0.3331, 0.5832], ["Ga", 0.3341, 0.6671, 0.5878], ["Ga", 0.3308, 0.167, 0.5883], ["Ga", 0.4956, 0.4955, 0.5891], ["Ga", 0.6637, 0.83, 0.585], ["Ga", 0.4974, 0.0024, 0.587], ["Ga", 0.6648, 0.3339, 0.5883], ["Ga", 0.8314, 0.665, 0.5888], ["Ga", 0.8282, 0.1606, 0.5841], ["N", 0.1634, 0.6611, 0.5746], ["N", 0.3317, 0.0008, 0.5728], ["N", 0.1644, 0.1649, 0.5728], ["N", 0.3319, 0.5021, 0.5729], ["N", 0.498, 0.8356, 0.5734], ["N", 0.5, 0.3332, 0.5737], ["N", 0.6643, 0.6624, 0.5739], ["N", 0.8314, 0.9958, 0.5722], ["N", 0.6637, 0.167, 0.5738], ["N", 0.8309, 0.4981, 0.5741], ["N", 0.998, 0.8314, 0.5732], ["N", 0.9945, 0.3309, 0.5724], ["Ga", 0.1664, 0.6652, 0.5329], ["Ga", 0.3336, 0.0011, 0.5324], ["Ga", 0.167, 0.1658, 0.5322], ["Ga", 0.3346, 0.5013, 0.5324], ["Ga", 0.4995, 0.8339, 0.5325], ["Ga", 0.5002, 0.3338, 0.5331], ["Ga", 0.6663, 0.665, 0.533], ["Ga", 0.8334, 0.9991, 0.5317], ["Ga", 0.6654, 0.1671, 0.5326], ["Ga", 0.8326, 0.4997, 0.533], ["Ga", 0.999, 0.8325, 0.5324], ["Ga", 0.9994, 0.3338, 0.5318], ["N", 0.0, 0.5, 0.519], ["N", 0.1667, 0.8333, 0.519], ["N", 0.0, 0.0, 0.519], ["N", 0.1667, 0.3333, 0.519], ["N", 0.3333, 0.6667, 0.519], ["N", 0.3333, 0.1667, 0.519], ["N", 0.5, 0.5, 0.519], ["N", 0.6667, 0.8333, 0.519], ["N", 0.5, 0.0, 0.519], ["N", 0.6667, 0.3333, 0.519], ["N", 0.8333, 0.6667, 0.519], ["N", 0.8333, 0.1667, 0.519], ["Ga", 0.0, 0.5, 0.478], ["Ga", 0.1667, 0.8333, 0.478], ["Ga", 0.0, 0.0, 0.478], ["Ga", 0.1667, 0.3333, 0.478], ["Ga", 0.3333, 0.6667, 0.478], ["Ga", 0.3333, 0.1667, 0.478], ["Ga", 0.5, 0.5, 0.478], ["Ga", 0.6667, 0.8333, 0.478], ["Ga", 0.5, 0.0, 0.478], ["Ga", 0.6667, 0.3333, 0.478], ["Ga", 0.8333, 0.6667, 0.478], ["Ga", 0.8333, 0.1667, 0.478], ["N", 0.1667, 0.6667, 0.4647], ["N", 0.3333, 1.0, 0.4647], ["N", 0.1667, 0.1667, 0.4647], ["N", 0.3333, 0.5, 0.4647], ["N", 0.5, 0.8333, 0.4647], ["N", 0.5, 0.3333, 0.4647], ["N", 0.6667, 0.6667, 0.4647], ["N", 0.8333, 1.0, 0.4647], ["N", 0.6667, 0.1667, 0.4647], ["N", 0.8333, 0.5, 0.4647], ["N", 0.0, 0.8333, 0.4647], ["N", 1.0, 0.3333, 0.4647], ["Ga", 0.1667, 0.6667, 0.4237], ["Ga", 0.3333, 1.0, 0.4237], ["Ga", 0.1667, 0.1667, 0.4237], ["Ga", 0.3333, 0.5, 0.4237], ["Ga", 0.5, 0.8333, 0.4237], ["Ga", 0.5, 0.3333, 0.4237], ["Ga", 0.6667, 0.6667, 0.4237], ["Ga", 0.8333, 1.0, 0.4237], ["Ga", 0.6667, 0.1667, 0.4237], ["Ga", 0.8333, 0.5, 0.4237], ["Ga", 0.0, 0.8333, 0.4237], ["Ga", 1.0, 0.3333, 0.4237], ["N", 0.0, 0.5, 0.4104], ["N", 0.1667, 0.8333, 0.4104], ["N", 0.0, 0.0, 0.4104], ["N", 0.1667, 0.3333, 0.4104], ["N", 0.3333, 0.6667, 0.4104], ["N", 0.3333, 0.1667, 0.4104], ["N", 0.5, 0.5, 0.4104], ["N", 0.6667, 0.8333, 0.4104], ["N", 0.5, 0.0, 0.4104], ["N", 0.6667, 0.3333, 0.4104], ["N", 0.8333, 0.6667, 0.4104], ["N", 0.8333, 0.1667, 0.4104], ["Ga", 0.0, 0.5, 0.3694], ["Ga", 0.1667, 0.8333, 0.3694], ["Ga", 0.0, 0.0, 0.3694], ["Ga", 0.1667, 0.3333, 0.3694], ["Ga", 0.3333, 0.6667, 0.3694], ["Ga", 0.3333, 0.1667, 0.3694], ["Ga", 0.5, 0.5, 0.3694], ["Ga", 0.6667, 0.8333, 0.3694], ["Ga", 0.5, 0.0, 0.3694], ["Ga", 0.6667, 0.3333, 0.3694], ["Ga", 0.8333, 0.6667, 0.3694], ["Ga", 0.8333, 0.1667, 0.3694], ["N", 0.1667, 0.6667, 0.356], ["N", 0.3333, 1.0, 0.356], ["N", 0.1667, 0.1667, 0.356], ["N", 0.3333, 0.5, 0.356], ["N", 0.5, 0.8333, 0.356], ["N", 0.5, 0.3333, 0.356], ["N", 0.6667, 0.6667, 0.356], ["N", 0.8333, 1.0, 0.356], ["N", 0.6667, 0.1667, 0.356], ["N", 0.8333, 0.5, 0.356], ["N", 0.0, 0.8333, 0.356], ["N", 1.0, 0.3333, 0.356], ["H", 0.3333, 1.0, 0.3347], ["H", 0.1667, 0.1667, 0.3347], ["H", 0.3333, 0.5, 0.3347], ["H", 0.5, 0.8333, 0.3347], ["H", 0.6667, 0.6667, 0.3347], ["H", 0.6667, 0.1667, 0.3347], ["H", 0.8333, 0.5, 0.3347], ["H", 0.0, 0.8333, 0.3347], ["H", 1.0, 0.3333, 0.3347], ["Ga", 0.0002, 0.4969, 0.0024], ["Ga", 0.1645, 0.8306, 0.0012], ["Ga", 0.003, 0.0033, 0.9985], ["Ga", 0.1733, 0.3369, 0.9998], ["Ga", 0.3356, 0.6763, 0.9973], ["Ga", 0.3332, 0.1636, 0.0029], ["Ga", 0.5009, 0.5003, 0.0027], ["Ga", 0.6694, 0.8327, 0.9987], ["Ga", 0.5107, 0.0054, 0.0002], ["Ga", 0.6723, 0.3348, 0.9979], ["Ga", 0.83, 0.6673, 0.9979], ["Ga", 0.8353, 0.1695, 0.0002], ["N", 0.168, 0.6671, 0.0135], ["N", 0.3358, 0.9966, 0.0131], ["N", 0.1675, 0.1681, 0.0139], ["N", 0.3339, 0.506, 0.0131], ["N", 0.5058, 0.8366, 0.0132], ["N", 0.5034, 0.3322, 0.013], ["N", 0.6675, 0.667, 0.0139], ["N", 0.8354, 0.0006, 0.012], ["N", 0.673, 0.1727, 0.0141], ["N", 0.8331, 0.5018, 0.0133], ["N", 0.9997, 0.8364, 0.0129], ["N", 0.0059, 0.3329, 0.0139], ["Ga", 0.1678, 0.6668, 0.0543], ["Ga", 0.3339, 0.9988, 0.0543], ["Ga", 0.1657, 0.1667, 0.0545], ["Ga", 0.3325, 0.5013, 0.054], ["Ga", 0.5009, 0.8334, 0.0537], ["Ga", 0.5017, 0.3335, 0.0543], ["Ga", 0.6678, 0.6676, 0.0543], ["Ga", 0.8333, 0.9997, 0.0535], ["Ga", 0.6677, 0.1679, 0.0543], ["Ga", 0.8323, 0.5003, 0.0539], ["Ga", 0.9992, 0.8337, 0.0538], ["Ga", 0.001, 0.333, 0.0545], ["N", 0.0, 0.5, 0.0677], ["N", 0.1667, 0.8333, 0.0677], ["N", 0.0, 0.0, 0.0677], ["N", 0.1667, 0.3333, 0.0677], ["N", 0.3333, 0.6667, 0.0677], ["N", 0.3333, 0.1667, 0.0677], ["N", 0.5, 0.5, 0.0677], ["N", 0.6667, 0.8333, 0.0677], ["N", 0.5, 0.0, 0.0677], ["N", 0.6667, 0.3333, 0.0677], ["N", 0.8333, 0.6667, 0.0677], ["N", 0.8333, 0.1667, 0.0677], ["Ga", 0.0, 0.5, 0.1086], ["Ga", 0.1667, 0.8333, 0.1086], ["Ga", 0.0, 0.0, 0.1086], ["Ga", 0.1667, 0.3333, 0.1086], ["Ga", 0.3333, 0.6667, 0.1086], ["Ga", 0.3333, 0.1667, 0.1086], ["Ga", 0.5, 0.5, 0.1086], ["Ga", 0.6667, 0.8333, 0.1086], ["Ga", 0.5, 0.0, 0.1086], ["Ga", 0.6667, 0.3333, 0.1086], ["Ga", 0.8333, 0.6667, 0.1086], ["Ga", 0.8333, 0.1667, 0.1086], ["N", 0.1667, 0.6667, 0.122], ["N", 0.3333, 1.0, 0.122], ["N", 0.1667, 0.1667, 0.122], ["N", 0.3333, 0.5, 0.122], ["N", 0.5, 0.8333, 0.122], ["N", 0.5, 0.3333, 0.122], ["N", 0.6667, 0.6667, 0.122], ["N", 0.8333, 1.0, 0.122], ["N", 0.6667, 0.1667, 0.122], ["N", 0.8333, 0.5, 0.122], ["N", 0.0, 0.8333, 0.122], ["N", 1.0, 0.3333, 0.122], ["Ga", 0.1667, 0.6667, 0.1629], ["Ga", 0.3333, 1.0, 0.1629], ["Ga", 0.1667, 0.1667, 0.1629], ["Ga", 0.3333, 0.5, 0.1629], ["Ga", 0.5, 0.8333, 0.1629], ["Ga", 0.5, 0.3333, 0.1629], ["Ga", 0.6667, 0.6667, 0.1629], ["Ga", 0.8333, 1.0, 0.1629], ["Ga", 0.6667, 0.1667, 0.1629], ["Ga", 0.8333, 0.5, 0.1629], ["Ga", 0.0, 0.8333, 0.1629], ["Ga", 1.0, 0.3333, 0.1629], ["N", 0.0, 0.5, 0.1763], ["N", 0.1667, 0.8333, 0.1763], ["N", 0.0, 0.0, 0.1763], ["N", 0.1667, 0.3333, 0.1763], ["N", 0.3333, 0.6667, 0.1763], ["N", 0.3333, 0.1667, 0.1763], ["N", 0.5, 0.5, 0.1763], ["N", 0.6667, 0.8333, 0.1763], ["N", 0.5, 0.0, 0.1763], ["N", 0.6667, 0.3333, 0.1763], ["N", 0.8333, 0.6667, 0.1763], ["N", 0.8333, 0.1667, 0.1763], ["Ga", 0.0, 0.5, 0.2172], ["Ga", 0.1667, 0.8333, 0.2172], ["Ga", 0.0, 0.0, 0.2172], ["Ga", 0.1667, 0.3333, 0.2172], ["Ga", 0.3333, 0.6667, 0.2172], ["Ga", 0.3333, 0.1667, 0.2172], ["Ga", 0.5, 0.5, 0.2172], ["Ga", 0.6667, 0.8333, 0.2172], ["Ga", 0.5, 0.0, 0.2172], ["Ga", 0.6667, 0.3333, 0.2172], ["Ga", 0.8333, 0.6667, 0.2172], ["Ga", 0.8333, 0.1667, 0.2172], ["N", 0.1667, 0.6667, 0.2306], ["N", 0.3333, 1.0, 0.2306], ["N", 0.1667, 0.1667, 0.2306], ["N", 0.3333, 0.5, 0.2306], ["N", 0.5, 0.8333, 0.2306], ["N", 0.5, 0.3333, 0.2306], ["N", 0.6667, 0.6667, 0.2306], ["N", 0.8333, 1.0, 0.2306], ["N", 0.6667, 0.1667, 0.2306], ["N", 0.8333, 0.5, 0.2306], ["N", 0.0, 0.8333, 0.2306], ["N", 1.0, 0.3333, 0.2306], ["H", 0.3333, 1.0, 0.2519], ["H", 0.1667, 0.1667, 0.2519], ["H", 0.3333, 0.5, 0.2519], ["H", 0.5, 0.8333, 0.2519], ["H", 0.6667, 0.6667, 0.2519], ["H", 0.6667, 0.1667, 0.2519], ["H", 0.8333, 0.5, 0.2519], ["H", 0.0, 0.8333, 0.2519], ["H", 1.0, 0.3333, 0.2519], ["Ga", 0.6742, 0.4157, 0.8173], ["Hf", 0.1204, 0.5141, 0.7478], ["Ga", 0.7171, 0.7762, 0.7564], ["O", 0.4918, 0.2597, 0.8107], ["N", 0.5898, 0.7769, 0.7319], ["O", 0.0593, 0.8714, 0.6767], ["O", 0.1716, 0.0058, 0.8303], ["O", 0.325, 0.9673, 0.7851], ["O", 0.6082, 0.9854, 0.6772], ["O", 0.1222, 0.1089, 0.779], ["N", 0.0617, 0.3501, 0.8372], ["N", 0.464, 0.4975, 0.6276], ["N", 0.4557, 0.9699, 0.7318], ["Ga", 0.0014, 0.9934, 0.8916], ["Ga", 0.8944, 0.6334, 0.7675], ["Ga", 0.4365, 0.8817, 0.9398], ["Ga", 0.3889, 0.9588, 0.888], ["O", 0.7507, 0.1082, 0.8642], ["O", 0.3718, 0.2005, 0.742], ["O", 0.001, 0.8437, 0.9123], ["Hf", 0.2168, 0.7052, 0.8543], ["O", 0.9594, 0.4473, 0.6269], ["Ga", 0.3033, 0.7959, 0.7985], ["Hf", 0.8686, 0.3441, 0.933], ["Ga", 0.4856, 0.6528, 0.9493], ["O", 0.4789, 0.4911, 0.9639], ["O", 0.6678, 0.7976, 0.9603], ["O", 0.4766, 0.016, 0.6264], ["Ga", 0.6577, 0.2148, 0.8695], ["O", 0.8341, 0.4921, 0.7941], ["O", 0.364, 0.7075, 0.6269], ["O", 0.0235, 0.0276, 0.9585], ["O", 0.3178, 0.6947, 0.77], ["O", 0.0226, 0.0823, 0.7195], ["Ga", 0.4712, 0.6991, 0.8865], ["Ga", 0.5174, 0.6733, 0.6414], ["Hf", 0.1038, 0.2772, 0.7933], ["O", 0.1437, 0.3239, 0.6219], ["O", 0.4523, 0.3027, 0.9185], ["O", 0.6643, 0.3307, 0.6285], ["O", 0.3247, 0.38, 0.794], ["Ga", 0.4333, 0.7967, 0.7407], ["N", 0.356, 0.7046, 0.9578], ["O", 0.8689, 0.1972, 0.9622], ["O", 0.8124, 0.9197, 0.6749], ["O", 0.8349, 0.1421, 0.6227], ["Ga", 0.3825, 0.5663, 0.7005], ["O", 0.6819, 0.319, 0.959], ["O", 0.7075, 0.5019, 0.6839], ["O", 0.9991, 0.6061, 0.677], ["O", 0.0165, 0.3881, 0.7178], ["Ga", 0.3612, 0.2257, 0.8846], ["Hf", 0.0269, 0.9581, 0.7525], ["O", 0.9651, 0.0313, 0.8575], ["N", 0.8338, 0.6701, 0.9587], ["O", 0.7594, 0.3378, 0.8403], ["N", 0.3346, 0.1868, 0.6272], ["O", 0.2434, 0.4438, 0.6773], ["O", 0.1405, 0.8147, 0.9615], ["N", 0.5497, 0.6761, 0.68], ["O", 0.0228, 0.3995, 0.7829], ["O", 0.3062, 0.8566, 0.6779], ["Ga", 0.6932, 0.9512, 0.8865], ["O", 0.1719, 0.8356, 0.6238], ["O", 0.7185, 0.6045, 0.754], ["N", 0.3722, 0.8773, 0.834], ["O", 0.9361, 0.1096, 0.8104], ["O", 0.8488, 0.913, 0.776], ["Hf", 0.9646, 0.4649, 0.8222], ["Ga", 0.7105, 0.6735, 0.8542], ["Ga", 0.2168, 0.4096, 0.8615], ["Hf", 0.1271, 0.7522, 0.7015], ["O", 0.6358, 0.7873, 0.8644], ["O", 0.0234, 0.6275, 0.741], ["Ga", 0.4109, 0.2674, 0.7048], ["Hf", 0.2963, 0.3307, 0.6457], ["Hf", 0.981, 0.9417, 0.8158], ["O", 0.984, 0.2725, 0.9145], ["O", 0.8766, 0.7733, 0.8362], ["N", 0.3727, 0.0109, 0.9253], ["N", 0.2976, 0.592, 0.8715], ["O", 0.8575, 0.7995, 0.7212], ["N", 0.456, 0.1311, 0.8671], ["O", 0.5502, 0.0322, 0.9627], ["O", 0.4884, 0.1792, 0.6821], ["O", 0.6651, 0.8343, 0.6239], ["O", 0.1604, 0.9148, 0.73], ["Ga", 0.5379, 0.1852, 0.936], ["N", 0.6064, 0.5271, 0.8303], ["O", 0.556, 0.6466, 0.9147], ["Ga", 0.3584, 0.3584, 0.7556], ["Hf", 0.8307, 0.5071, 0.6516], ["N", 0.8599, 0.665, 0.6278], ["Ga", 0.3311, 0.8464, 0.6403], ["Ga", 0.9824, 0.3026, 0.6389], ["O", 0.1951, 0.8154, 0.8842], ["Ga", 0.642, 0.8622, 0.6947], ["N", 0.4564, 0.4527, 0.7215], ["Ga", 0.0126, 0.1833, 0.9443], ["Ga", 0.425, 0.3835, 0.8266], ["Ga", 0.4893, 0.1848, 0.6417], ["Ga", 0.9214, 0.1655, 0.8466], ["O", 0.3196, 0.1558, 0.964], ["O", 0.9538, 0.5505, 0.9154], ["O", 0.9872, 0.4907, 0.9642], ["O", 0.1886, 0.3206, 0.9596], ["Ga", 0.3387, 0.0193, 0.7487], ["O", 0.9788, 0.9757, 0.6251], ["O", 0.2561, 0.2266, 0.6845], ["Hf", 0.0992, 0.2807, 0.7027], ["N", 0.5063, 0.8807, 0.9009], ["Hf", 0.1843, 0.9857, 0.938], ["Hf", 0.363, 0.0586, 0.8251], ["Hf", 0.7718, 0.7497, 0.9275], ["Ga", 0.9632, 0.6729, 0.8876], ["Ga", 0.3541, 0.3248, 0.9472], ["O", 0.9783, 0.2083, 0.6698], ["O", 0.7838, 0.6545, 0.8892], ["Ga", 0.9595, 0.9376, 0.6944], ["O", 0.281, 0.6464, 0.7177], ["N", 0.3074, 0.3095, 0.8576], ["Ga", 0.9816, 0.6438, 0.9494], ["O", 0.0068, 0.811, 0.7815], ["O", 0.8317, 0.9515, 0.9098], ["O", 0.6909, 0.2448, 0.9081], ["O", 0.1402, 0.6406, 0.8132], ["O", 0.1798, 0.1137, 0.9056], ["Ga", 0.0145, 0.834, 0.6391], ["Hf", 0.6608, 0.6049, 0.7095], ["Ga", 0.4797, 0.0121, 0.6945], ["O", 0.1872, 0.3526, 0.7484], ["O", 0.9963, 0.5876, 0.8571], ["Ga", 0.8228, 0.9866, 0.6398]]}, "definitions": "The barrier for holes is the channel's valence edge less the insulator's, and that for electrons is the insulator's conduction edge less the channel's. By our own rule, the glass's valence edge passes over one filled level for every 20 anions, which in oxides usually puts it 0.2 to 0.7 eV under the highest, and with nitrogen can put it further. Its conduction edge passes over up to as many empty levels that are spread over fewer than ten atoms.", "run_times": ["r²SCAN and HSE06 on the channel's crystal (4 atoms): 11 s on 16 vCPUs (Intel Xeon).", "melt, quench and vibrations of the glass with PET-MAD, 6 runs (115 atoms): 919 to 2,031 s each on 4 vCPUs (AMD EPYC, Intel Xeon).", "r²SCAN relaxation of the glass in the DFT code, 6 runs (115 atoms): 330 to 796 s each on 16 vCPUs (Intel Xeon).", "levels of the glass in the DFT code, once with HSE06 and twice with dielectric-dependent PBE0, 6 runs (115 atoms): 589 to 948 s each on 16 vCPUs (Intel Xeon).", "melt and quench of the insulator on the channel with PET-MAD, 10 runs (301 atoms): 1,231 to 2,508 s each on 16 vCPUs (AMD EPYC).", "r²SCAN relaxation of the stack in the DFT code, 10 runs (391 atoms): 452 to 1,225 s each on 16 vCPUs (AMD EPYC, Intel Xeon)."]}